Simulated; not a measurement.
{"step": "CCCH2CHC(O)O* + O* → CCCH2CC(O)O* + OH*", "face": "Ir(100)", "about": "Part of a network of reactions for the thermal atomic layer deposition of Ir on itself. The slab was cut from the crystal at rev-vdW-DF2's lattice (a = 3.859 Å), and is 7.7 Å thick, with its lowest 60% of atoms held. In rev-vdW-DF2 its surface energy is 22% above that of the lowest face that was tried, (111). In rev-vdW-DF2's tests of this slab with Cl, CO and an adatom, a finer k-mesh than the energies' moved an energy of adsorption by up to 0.009 eV (0.5%), a wider cell (where the site was the same) by 0.02 eV (0.9%), and more held layers by 0.06 eV (3.3%), where the percentages are of those energies' mean size. This face is as it was cut. A real clean Ir(100) takes on a denser, nearly hexagonal top layer, which many adsorbates undo, and which wasn't calculated.", "method": "Plane-wave PAW DFT in our DFT code. rev-vdW-DF2 made the structures and vibrations, from starts that learned potentials proposed, and r²SCAN+rVV10, optB88-vdW and RPBE are single points on those structures. optB88-vdW is close kin to rev-vdW-DF2, so their agreement shows little, and RPBE has no dispersion, so it binds large fragments too weakly. A star marks what is adsorbed. Each fragment is alone in its cell on a clean face, where a film that grows is crowded and rough. Energies are electronic, with no zero-point energy unless they say so. The slab is Ir80, with its lowest 48 atoms held, in a cell of 1.19 nm² by 25 Å, with a dipole correction. Its k-mesh is 2×2 shifted for structures and 3×3 shifted for energies, which are extrapolated from a Gaussian smearing of 0.2 eV. Each energy had a search for lower electronic states. rev-vdW-DF2's also tested for a magnet, and the other methods have spin only where it found one. Wavenumbers are with the slab held still, so by the reduced mass the stretch of a bond to one of its atoms is too low, by up to about half where that atom is much the lighter. Reactants and products are each at their lowest found, and apart, from runs that aren't among those timed here. Atoms count as bonded within 1.22 times the sum of their covalent radii plus 0.1 Å, and hollows of different stacking aren't told apart.", "search": "The learned potential PET-MAD began 18 scans and 40 guesses with the bonds half made, and refined the lowest, which it also tried at 24 other places. Another learned potential climbed from 32 copies of the lowest tops. DFT tried 3 of the lowest paths, and a lower one may exist. Moves between sites and conformers are taken to be faster than the step. One calculator jumped between all these structures, which is the likely cause of any warning on its trajectory's energy.", "known_errors": ["Against 15 barriers of small molecules on Ru, Rh, Ir and NiAl, derived from measurements (three are those of functionals that match molecular beams, one of them RPBE), the mean absolute error was 0.41 eV (46% of the mean size) in rev-vdW-DF2, 0.50 (55%) in r²SCAN+rVV10, 0.35 (39%) in optB88-vdW and 0.16 (18%) in RPBE. On average rev-vdW-DF2 put the 7 from the gas 0.56 eV (77%) too low, the 5 splittings on the surface 0.29 eV (31%) too low and the 3 recombinations 0.28 eV (22%) too high. In rev-vdW-DF2, 29 differences between them of over 0.2 eV (0.87 on average) were 58% off, and 86% had the right sign. So rev-vdW-DF2 missed our pass mark (0.2 eV and 25%, with differences under 50% off and 85% right in sign). RPBE met it. Trends between faces are barely tested. No measured case had a halogen, a precursor or a large ligand, or was on Mo or a silicide.", "A random 162 steps were searched again on PET-MAD alone, about three times as hard and from another seed. In rev-vdW-DF2 its top was over 0.1 eV lower (about 14% of a typical barrier) in 24, and that much higher in 11. Only 10 of the lower ones were converged saddles that lead to the products, and those were at most 0.5 eV lower.", "As a test of the program alone, VASP made r²SCAN+rVV10 single points on the same structures for 1099 steps of smaller fragments without spin. Its barriers differed from our DFT code's by a mean 0.004 eV (0.6% of their mean size), and by at most 0.03."], "outcome": "The top is a saddle that was converged on DFT's forces, with a negative curvature along its mode. DFT relaxations from its two sides gave the structures before and after it. Those could stop at 0.05 eV/Å, so either may be a shelf and no true minimum.", "top_above_the_reactants_eV": {"rev-vdW-DF2": 1.25, "r²SCAN+rVV10": 1.42, "optB88-vdW": 1.29, "RPBE": 1.13, "range": "0.29 eV, 23% of their mean size (0.17 eV without RPBE)"}, "reaction_energy_eV": {"rev-vdW-DF2": -0.25, "r²SCAN+rVV10": -0.25, "optB88-vdW": -0.19, "RPBE": -0.42, "range": "0.23 eV, 83% of their mean size (0.06 eV without RPBE)", "signs": "agree"}, "rates": {"about": "By transition-state theory, at kT/h over the highest in free energy of the top and the two sides, with no tunnelling, diffusion or count of equivalent paths. Where two fragments meet, a constant is per site, and is to be multiplied by both coverages. The adsorbate's atoms vibrate harmonically on a rigid slab, with imaginary modes and those under 50 cm⁻¹ raised to that, which understates the entropy of what is loosely bound.", "°C": [200, 300, 400], "forward": {"rev-vdW-DF2_zero_point_change_to_the_top_eV": -0.17, "rev-vdW-DF2_prefactor_over_the_top_at_300_°C_per_s": "1.7e+13", "log10_rate_constant_per_s": {"rev-vdW-DF2": [1.6, 3.7, 5.2], "r²SCAN+rVV10": [-0.2, 2.2, 3.9], "optB88-vdW": [1.2, 3.4, 4.9], "RPBE": [3.0, 4.8, 6.1], "range": [3.2, 2.6, 2.2], "range_without_RPBE": [1.8, 1.5, 1.3]}}, "backward": {"rev-vdW-DF2_zero_point_change_to_the_top_eV": -0.13, "rev-vdW-DF2_prefactor_over_the_top_at_300_°C_per_s": "4.6e+12", "log10_rate_constant_per_s": {"rev-vdW-DF2": [-1.9, 0.6, 2.4], "r²SCAN+rVV10": [-3.7, -0.8, 1.2], "optB88-vdW": [-1.7, 0.8, 2.6], "RPBE": [-2.4, 0.2, 2.1], "range": [2.0, 1.6, 1.4], "range_without_RPBE": [2.0, 1.6, 1.4]}}}, "in_rev-vdW-DF2": {"apart": {"CCCH2CHC(O)O*": "C to 2 Ir (×2); C to 1 Ir; O to 1 Ir; O to 2 Ir", "O*": "O to 2 Ir", "CCCH2CC(O)O*": "C to 2 Ir (×3); O to 2 Ir", "OH*": "O to 2 Ir"}, "along_the_path": {"before": {"eV_against_the_top_on_the_structures_mesh": -0.85, "parting_C6–H7_Å": 1.1, "forming_H7–O11_Å": 2.17, "bonded": "C to 2 Ir (×2); C to 1 Ir; O to 2 Ir (×2)"}, "top": {"eV_against_the_top_on_the_structures_mesh": 0.0, "parting_C6–H7_Å": 1.49, "forming_H7–O11_Å": 1.16, "bonded": "C to 2 Ir (×2); C to 1 Ir; O to 2 Ir (×2)"}, "after": {"eV_against_the_top_on_the_structures_mesh": -0.19, "parting_C6–H7_Å": 2.2, "forming_H7–O11_Å": 0.99, "bonded": "C to 2 Ir (×2); C to 1 Ir; O to 2 Ir (×2)"}}, "at_the_top": {"bonds_to_the_slab_Å": {"C1–Ir(s)": [1.97, 1.99], "C2–Ir(s)": [2.05, 2.21], "C6–Ir(s)": [2.06], "O9–Ir(s)": [2.07, 2.22], "O11–Ir(s)": [2.04, 2.05]}, "own_bonds_Å": {"C1–C2": 1.41, "C2–C3": 1.52, "C3–C6": 1.53, "C6–C8": 1.48, "C8–O9": 1.4, "C8–O10": 1.21, "H7–O11": 1.16}, "bader_charge_e": -1.61, "bader_charges_e": {"C1": -0.3, "C2": -0.22, "C3": 0.07, "C6": -0.27, "C8": 1.43, "O9": -0.95, "O10": -1.07, "O11": -0.87}, "work_function_eV": {"clean": 5.81, "with_it": 5.91}, "d_band_centre_of_the_bonded_atoms_when_clean_eV": -2.02, "largest_move_of_a_slab_atom_Å": 0.12, "wavenumbers_cm-1": "1190i 66 139 196 231 277 291 312 344 360 404 429 446 495 532 596 614 668 738 797 880 896 1000 1030 1141 1158 1195 1264 1282 1406 1678 2959 3016", "structure_Å": "C1 0.00 0.00 1.18; C2 -1.35 -0.07 1.59; C3 -1.99 0.70 2.75; H4 -1.40 0.65 3.68; H5 -3.01 0.34 2.92; C6 -1.96 2.06 2.05; H7 -3.33 2.61 1.92; C8 -0.89 2.99 2.51; O9 -0.63 4.07 1.65; O10 -0.26 2.89 3.54; O11 -4.43 2.75 1.54; Ir(s) 0.90 -1.36 0.08; Ir(s) 0.91 1.38 0.08; Ir(s) -1.91 -1.36 0.10; Ir(s) -1.85 1.47 0.08; Ir(s) 0.93 4.12 0.08; Ir(s) -1.88 4.18 0.01; Ir(s) -4.62 1.36 0.07; Ir(s) -4.60 4.18 0.09"}}, "run_times": ["a search for a fragment's poses with the learned potential PET-MAD (90 atoms): 553 s on 16 vCPUs (AMD EPYC).", "a search for a step's saddles with the learned potential PET-MAD (91 atoms): 2,059 s on 16 vCPUs (AMD EPYC).", "rev-vdW-DF2 search for a saddle and its ends in our DFT code, with the learned potential PET-MAD choosing the steps (91 atoms): 935 s on 16 vCPUs (AMD EPYC).", "rev-vdW-DF2 relaxation of a slab in our DFT code (80 atoms): 58 s on 16 vCPUs (Intel Xeon).", "rev-vdW-DF2 single point on a slab in our DFT code, with a search for lower electronic states, 3 runs (80 to 91 atoms): 29 to 641 s each on 16 vCPUs (AMD EPYC).", "r²SCAN+rVV10 single point on a slab in our DFT code, with a search for lower electronic states, 2 runs (80 to 91 atoms): 193 to 204 s each on 16 vCPUs (AMD EPYC).", "optB88-vdW single point on a slab in our DFT code, with a search for lower electronic states, 2 runs (80 to 91 atoms): 49 to 75 s each on 16 vCPUs (AMD EPYC).", "RPBE single point on a slab in our DFT code, with a search for lower electronic states, 2 runs (80 to 91 atoms): 56 to 114 s each on 16 vCPUs (AMD EPYC, Intel Xeon).", "searches for saddles and their ends with a learned potential, and not DFT (91 atoms): 12 s on one shared H100.", "rev-vdW-DF2 force constants of an adsorbate by finite differences in our DFT code, 2 runs (91 atoms): 506 to 712 s each on 16 vCPUs (AMD EPYC)."]}